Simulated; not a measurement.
{"formula": "ZnNiF5", "space_group": "C2/c", "property": "electronic permittivity and Born charges", "method": {"name": "HSE06 perturbation theory, with the ions held, on the structure from r²SCAN+U (U = 2.4 eV on Ni), in its magnetic order", "program": "dft", "known_error": "In our tests of HSE06 on 15 magnetic insulators, beside four in which it gave no value or didn't finish, the electronic permittivity was typically 6% from the measured one, and no crystal's mean error was much over 10%, except in two compounds of Eu, whose values were 20 and 51% too high."}, "notes": ["The indices and the reflectance, at normal incidence, hold well below the gap and above the vibrations, and the polarisability is by Clausius and Mossotti's relation. A single permittivity is a mean over directions, and the single index and the reflectance follow from the mean electronic permittivity. The principal indices are listed lowest first, and the birefringence is their spread.", "Tensors have x along a and y in the plane of a and b, and a Born tensor is that of the atom at its site's listed position, with a row for each direction of the field. An element's sites are numbered in the structure's order.", "The structure's stability wasn't tested in HSE06.", "The remaining notes are on the crystal's structure and ground state.", "In our tests on five chlorides and bromides, the gap in r²SCAN with a U was up to 1.5 eV too narrow. We have tested no fluoride, whose gap may be several eV too narrow.", "r²SCAN+U can choose the wrong magnetic order, or give one to a crystal that really has none."], "caution": "Some of these results are doubtful; see the notes after them.", "values": {"electronic_permittivity": 2.86, "refractive_index": 1.69, "principal_refractive_indices": [1.576, 1.701, 1.788], "birefringence": 0.212, "reflectance_below_the_gap": 0.066, "electronic_polarisability_Å3_per_formula_unit": 7.43, "electronic_permittivity_tensor": [[3.04, 0, 0.3], [0, 2.89, 0], [0.3, 0, 2.64]], "born_charges_e": [{"site": "Zn", "mean": 2.63, "tensor": [[2.78, 0, 0.16], [0, 2.76, 0], [0.31, 0, 2.35]]}, {"site": "Ni", "mean": 2.77, "tensor": [[2.82, -0.18, 0.23], [0.05, 2.8, 0.21], [0.1, 0.03, 2.68]]}, {"site": "F1", "mean": -1.14, "tensor": [[-0.82, 0, 0.5], [0, -1.13, 0], [0.47, 0, -1.47]]}, {"site": "F2", "mean": -1.08, "tensor": [[-0.6, -0.31, 0.23], [-0.21, -1.74, 0.24], [0.24, 0.33, -0.89]]}, {"site": "F3", "mean": -1.05, "tensor": [[-1.79, -0.16, -0.68], [-0.05, -0.48, 0], [-0.68, -0.05, -0.89]]}]}, "structure": {"cell": {"a": 8.379, "b": 5.846, "c": 7.504, "beta": 117.64}, "sites": [["Zn", "4e", 0, 0.4667, 0.25], ["Ni", "4a", 0, 0, 0], ["F", "4e", 0, 0.123, 0.25], ["F", "8f", 0.0352, 0.2993, 0.9596], ["F", "8f", 0.239, 0.0482, 0.64]], "relaxed_in": "r²SCAN+U (U = 2.4 eV on Ni)", "starting_structure": "a calculated one from the Materials Project"}, "ground_state": {"method": "r²SCAN+U", "program": "dft", "energy_above_hull_meV_per_atom": 31, "magnetic_order": "antiferromagnetic"}, "notes_on_the_results": {"notes": ["Where the gap without exact exchange is narrow or closed, as it is here, HSE06's electronic permittivity can be far off."]}, "run_times": {"this_property": ["HSE06 single point (28 atoms, 30 k-points, spin-polarised): 16 min on 16 vCPUs (Intel Xeon).", "HSE06 DFPT permittivity and Born charges with their ground state (28 atoms, 30 k-points, further k-points of its own for the field's response, spin-polarised): 9.0 min on 32 vCPUs (Intel Xeon).", "Together these used 9.0 vCPU-hours."]}}